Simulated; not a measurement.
{"formula": "InTe", "space_group": "Fm-3m", "property": "relaxed structure and ground state", "method": {"name": "optB86b-vdW", "program": "VASP 6.6.1", "in_general": "The crystal is relaxed with density functional theory in VASP, a plane-wave PAW code, using optB86b-vdW, a nonlocal van der Waals functional, with spin. DFT starts from a learned potential's guess (PET-MAD or PET-OMat) where that lies near the starting structure, and from the starting structure too where the guess goes far. A few collinear magnetic orders are tried wherever a moment survives, and the relaxation keeps the starting symmetry unless such an order lowers it. All this is at 0 K, for perfectly ordered crystals, without zero-point energy, spin–orbit coupling or a Hubbard U. VASP gives the energies, forces and stresses, and our own optimiser moves the atoms and the cell, with the stress corrected for the finite cutoff."}, "values": {"volume_Å3_per_atom": 30.21, "density_g_per_cm3": 6.66, "formation_energy_eV_per_atom": -0.3, "band_gap_eV": 0.0, "magnetic_order": "none"}, "structure": {"cell": {"a": 6.229}, "sites": [["In", "4a", 0, 0, 0], ["Te", "4b", 0.5, 0.5, 0.5]], "relaxed_in": "optB86b-vdW", "starting_structure": "a measured one from the Crystallography Open Database", "before_relaxation": {"space_group": "Fm-3m", "cell": {"a": 6.16}, "sites": [["In", "4a", 0, 0, 0], ["Te", "4b", 0.5, 0.5, 0.5]]}}, "measured": ["Measured at an unlisted temperature: a = 6.160 Å (Science 147, 1569, 1965; COD 1539306). That crystal was made under high pressure. The relaxed volume is 3.4% larger."], "notes_on_the_results": {"notes": ["Relaxed InTe: space group Fm-3m, 2 atoms in the primitive cell, 30.21 Å³ per atom, 6.66 g/cm³", "Neighbours: In has 6 Te at 3.11 Å [InTe₆ octahedron]. Te has 6 In at 3.11 Å.", "Formation energy: −0.300 eV per atom, from tetragonal In (space group I4/mmm) and trigonal Te (space group P3_121).", "Magnetism: no moments survive from a start with parallel spins.", "Band gap (optB86b-vdW): none, so it is a metal. The density of states at the Fermi level, averaged over about 0.1 eV, is 0.50 per eV per atom."]}, "run_times": {"this_calculation": ["VASP, optB86b-vdW single point (2 atoms, 4×4×4 k-mesh, spin-polarised, light settings): 10 s on 16 vCPUs (AMD EPYC).", "The learned potential PET-OMat, finite-difference Hessian to precondition DFT's relaxation, 2 runs (2 atoms): 9 to 11 s each on 4 vCPUs (AMD EPYC).", "VASP, optB86b-vdW relaxation, 2 runs (2 atoms, 3 steps): 52 s (12×12×12 k-mesh) and 7.2 min (9×9×9 k-mesh) on 16 vCPUs.", "VASP, optB86b-vdW single point with band energies (2 atoms, 9×9×9 k-mesh, bands at 72 k-points): 20 s on 16 vCPUs (Intel Xeon).", "Together these used 2.3 vCPU-hours."]}}